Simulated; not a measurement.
{"formula": "Co2SiO4", "space_group": "Fd-3m", "property": "relaxed structure and formation energy", "method": {"name": "r²SCAN+U (U = 2.3 eV on Co)", "program": "dft", "known_error": "On oxides and halides with a U in our tests, it missed measured formation enthalpies by 0.03 eV per atom and volumes by 1% on average. Its competing phases and elements may have used any of our builds. Put on one zero, their energies agreed within 0.13 meV per atom in nine of ten, but about one magnetic run in fifty ended in another state."}, "notes": ["A learned potential took the relaxation's first steps, and DFT finished it. No distortion of lower symmetry was looked for, except any that an order of spins or orbitals brings, so the crystal may be unstable against one.", "The hull is built from a list of measured and predicted phases of these elements, in the same method. Most of those were relaxed by a learned potential and then loosely by DFT, which in a few left the potential's cell as it was.", "The energies of the metals with a U, and of O₂, F₂ and Cl₂, each have a shift that is fitted to measured formation enthalpies.", "The formation energy is relative to Co's fitted energy, diamond Si and O₂'s fitted energy.", "In our tests on oxides, the gap in r²SCAN with a U missed measured ones by 0.5 eV on average, and was about as often too wide as too narrow.", "r²SCAN+U can choose the wrong magnetic order, or give one to a crystal that really has none."], "caution": "Some of these results are doubtful; see the notes after them.", "structure": {"origin_choice": 2, "cell": {"a": 8.152}, "sites": [["Co", "16c", 0, 0, 0], ["Si", "8b", 0.375, 0.375, 0.375], ["O", "32e", 0.2578, 0.2578, 0.2578]], "relaxed_in": "r²SCAN+U (U = 2.3 eV on Co)", "before_relaxation": {"source": "a calculated one from the Materials Project", "space_group": "Fd-3m", "origin_choice": 2, "cell": {"a": 8.211}, "sites": [["Co", "16c", 0, 0, 0], ["Si", "8b", 0.375, 0.375, 0.375], ["O", "32e", 0.2578, 0.2578, 0.2578]]}}, "values": {"formation_energy_eV_per_atom": -2.048, "energy_above_hull_meV_per_atom": 25, "band_gap_eV": 2.61, "gap_is_direct": true, "least_direct_gap_eV": 2.61, "density_g_per_cm3": 5.15, "volume_Å3_per_atom": 9.67, "magnetic_order": "ferromagnetic", "kind_of_order_is_decided_in_this_method": false, "net_moment_μB_per_formula_unit": 6.0, "dimensions_of_bonding": 3, "is_polar": false, "nearest_neighbours_Å": {"Si–O": 1.66, "Co–O": 2.1}, "neighbours": {"Co": "6 O at 2.10 Å [CoO₆ octahedron, angles 87 to 93°]", "Si": "4 O at 1.66 Å [SiO₄ tetrahedron]", "O": "1 Si at 1.66 Å and 3 Co at 2.10 Å"}, "shortest_distances_of_other_pairs_Å": {"Co–Co": 2.88, "Co–Si": 3.38, "Si–Si": 3.53}, "lowest_mixture_of_other_formulas": [{"formula": "CoSiO3", "space_group": "Pbca", "share_of_atoms": 0.714, "formation_energy_eV_per_atom": -2.382, "structure_is_from": "the Materials Project"}, {"formula": "CoO", "space_group": "P6_3mc", "share_of_atoms": 0.286, "formation_energy_eV_per_atom": -1.233, "structure_is_from": "the Materials Project"}], "energy_above_that_mixture_meV_per_atom": 5}, "measured": ["Measured: density 5.17 g/cm³ (spinel).", "Measured: density 5.173 g/cm³ (γ (spinel), 296 K, X-ray diffraction).", "Measured on Co2SiO4 (olivine, Pnma): formation enthalpy -1412 kJ/mol (298.15 K).", "Measured on Co2SiO4 (Pnma): formation enthalpy -336.2 kcal/mol (298 K).", "Measured on Co2SiO4 (Pnma): formation enthalpy -2.083 eV/atom (298 K).", "Measured on Co2SiO4 (Pnma): volume 10.54 Å³/atom (diffraction).", "Measured on Co2SiO4 (Pnma): volume 10.56 Å³/atom (300 K, diffraction)."], "notes_on_the_results": {"notes": ["Through its 6 O, Co shares edges with 6 Co, and corners with 6 Si. Through its 4 O, Si shares corners with 12 Co.", "The crystal lies 25 meV per atom above another structure of this formula, one from the Materials Project in space group Pnma. That structure has a formation energy of −2.074 eV per atom and 10.6 Å³ per atom, and is listed with 28 atoms in its primitive cell. On its own mesh of k-points, that structure's gap is 3.0 eV in r²SCAN+U (a full calculation may find another magnetic order, and a gap that differs by about 1 eV).", "The CoO in the mixture lies 4 meV per atom below its usual form, which is in space group Fm-3m (COD 1533087).", "The magnetic order is undecided, since the lowest states are too close to rank with confidence.", "The gap depends on the order: in r²SCAN+U and on the same k-points, another state, with opposed spins and no net moment, has a gap that is 0.07 eV wider.", "Occupations of the d shells' natural orbitals, out of 1 for each spin, with U = 2.3 eV on Co: Co, majority 1.00 × 5 and minority 0.99 × 2, 0.12 × 2, 0.05.", "The electrons with a U may settle in several states, and this is the lowest that a search found in this cell. The orbitals with a U have less symmetry than the starting structure, and the atoms were free to follow.", "The band gap is direct, at Γ. Both edges of the gap belong to the minority spin."]}, "run_times": {"relaxation_and_ground_state": ["r²SCAN+U single point, 2 runs (14 atoms, 4×4×4 k-mesh, spin-polarised): 11 to 17 s each on 4 vCPUs (AMD EPYC).", "r²SCAN+U search for the lowest filling of the orbitals, 3 runs (14 atoms, 16 k-points, spin-polarised, light settings): 9 s to 1.7 min each on 4 vCPUs (AMD EPYC), summing to 3.2 min.", "r²SCAN+U single point, 17 runs: from 7 s (14 atoms, 48 k-points, light settings) to 23 s (14 atoms, 4×4×4 k-mesh, spin-polarised) on 4 vCPUs (AMD EPYC), summing to 3.6 min.", "r²SCAN+U single point, 5 runs (28 atoms, 24 k-points, spin-polarised, light settings): 8 to 12 s each on 16 vCPUs (AMD EPYC), summing to 50 s.", "r²SCAN+U relaxation (14 atoms, 4×4×4 k-mesh, spin-polarised, 6 steps): 28 s on 4 vCPUs (AMD EPYC).", "r²SCAN+U relaxation, 5 runs (spin-polarised): from 13 s (14 atoms, 4×4×4 k-mesh, 4 steps) to 57 s (28 atoms, 192 k-points, 4 steps) on 16 vCPUs (AMD EPYC), summing to 2.2 min.", "r²SCAN+U single point with band energies, 2 runs (14 atoms, 384 k-points, spin-polarised): 17 s (bands at 22 k-points) and 20 s (bands at 134 k-points) on 16 vCPUs (AMD EPYC).", "Together these used 89 vCPU-minutes."]}}